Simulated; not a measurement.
{"film": "amorphous InGaZnO₄", "defect": "one H in an oxygen vacancy", "method": "Plane-wave PAW DFT in VASP 6.6.1, with the potentials In_d, Ga_d_GW, Zn, O and H, at 450 eV, in a periodic amorphous cell of about 72 metal atoms, made self-consistent at the one k-point (¼, ¼, ¼). Each run begins with a rough one in PBEsol, which in a charged cell gives a BRMIX warning, as it starts from neutral atoms. Every run is a single point at a structure that r²SCAN relaxed in our DFT code, in a cell that a learned potential had quenched. A defect's structure is a minimum from a search about one site. It needn't be the lowest there, nor its charge the stable one. The cell has one defect for about 100 O, and a uniform background cancels any charge. Its O are matched to the perfect film's by the least movement, which also names any vacant site, and a distance from the defect is from the nearest of that site and its H. r²SCAN and LAK are meta-GGAs, and HSE06 is a screened hybrid. A shift is a core electron's binding energy, as XPS sees it, less its element's mean in the perfect cell. An initial-state shift has no hole, and is that of the depth of r²SCAN's 1s level, for the metals too. A shift with the hole comes from the cost in total energy of taking an electron from one atom's O 1s, In 3d, Ga 2p or Zn 2p shell and out of the cell, while the valence electrons relax, without spin, and the atoms and the other core electrons are held. That cost less the 1s level's depth is set against its mean over eight O, or two atoms of that metal, drawn at random from the perfect cell, and the difference is added to the initial-state shift. A defect's cell is aligned with the perfect one on the levels of the half of the atoms that lie furthest from the defect. The atoms described are any hydroxyl's O, the nearest metal to any H on metal and, where electrons are trapped, the nearby metal or pair of metals whose spheres gain most s electrons in r²SCAN. Beside an H, those must also match the metals that hold the electrons in our DFT code. If that leaves no O or no metal, the most changed one is added, which is that within 4 Å whose 1s level the defect moves most, up or down. In, Ga and Zn count as bonded to O within 2.65, 2.35 and 2.5 Å, and to H within 2.45, 2.2 and 2.25, and H to O within 1.3.", "film's_making": "The film is modelled by 8 cubic, periodic and stoichiometric cells of 168 atoms, with no surface and no hydrogen of their own. A learned potential cooled each from a melt, at 10 K/ps from 1,900 to 700 K, at no pressure. r²SCAN relaxed the cells to zero pressure, though a cube keeps a shear stress of about 1 GPa, and aged them: it put a vacancy (neutral, and +2) or a proton at each O, or a hydride beside each metal atom, relaxed, undid that and relaxed again, and kept any form that was over 0.04 eV lower with no O–O or metal–metal bond. A wider search can still find lower ones. A sputtered or ALD film isn't made so, and its structure may differ.", "known_errors": "An initial-state shift can have the wrong sign beside a defect: in our first 450 or so defects, r²SCAN's hole added 0.4 to 1.0 eV at a hydroxyl, and took 0.3 to 1.0 eV from a metal with trapped electrons, 0.2 ± 0.1 from a hydride's metal and 0.1 ± 0.2 from an O beside a vacancy. Beside a charged defect that was alone, with no free carriers, the shifts would be roughly 0.2 eV higher for each positive charge and lower for each negative one, which can be 100% of them, and that isn't added. The few drawn atoms leave the zero of the shifts with a hole unsure by about 0.04 eV, or 8% of a shift of 0.5 eV. In five defects' cells, a cutoff of 600 eV or four k-points moved r²SCAN's shifts by at most 0.01 eV, or 2% of their mean size. Between gases, such shifts were within about 5% of those of PySCF with all electrons, though each metal had only two or three gases. No larger cell was tried, and no second code has repeated a film.", "lab_check": "Against hydroxyls' measured O 1s shifts in eight crystalline hydroxides and oxyhydroxides, r²SCAN's were 14% (0.16 eV) off on average, mostly too small, which passes our bar of 25%. LAK's and HSE06's were 12% off. In amorphous InGaZnO₄, ZnGa₂O₄ and ZnAl₂O₄, seven separations of O 1s from a metal's line, less the same in that metal's own oxide, were 92% (0.23 eV) off in r²SCAN, which misses that bar, though the sources themselves scatter by 0.1 to 0.3 eV. The shifts of metal–metal bonds in GaSe and InSe had the right sign and were 33% too small, but are too few for a test. No shift at a vacancy or a hydride was checked.", "series": "XPS shifts: single H atoms in oxygen vacancies in amorphous InGaZnO₄", "cell": {"name": "cell 3, site 110", "atoms_with_no_defect": "In24 Ga24 Zn24 O96", "side_Å": 12.92, "film's_density_g/cm³": 5.84}, "charge": "+1", "hydrogen_is": "H on metal", "metals_about_the_vacant_site_in_the_perfect_film": "In2Zn", "atoms_within_4_Å_of_the_defect_or_described_below,_by_their_numbers_in_this_cell,_xyz_in_Å": "the vacant site: 0.25 0.10 -0.07; H 167: 0.00 0.00 0.00; In 4: -0.56 -1.31 -1.15; In 6: -0.66 -0.27 1.87; Zn 62: 1.62 2.06 -1.11; O 166: -0.15 2.09 -1.76; O 142: -0.99 -2.32 0.82; O 103: 1.50 2.84 0.56; O 105: 0.13 1.50 2.74; O 77: 0.15 -0.63 -3.12; O 120: -1.61 2.68 0.80; O 87: 2.62 0.07 2.19; O 157: -2.66 0.20 1.94; Ga 47: -0.01 3.01 1.68; O 84: 0.19 -3.19 -1.52; Ga 37: -1.49 3.14 -0.96; O 154: -2.23 -1.65 -2.33; O 148: 0.06 -1.37 3.44; O 127: 3.02 1.58 -2.25; O 117: 2.64 -2.88 -0.38; In 18: 0.70 -3.79 0.45; In 10: -0.65 1.43 -3.61", "about_this_form": ["The film doesn't go back once this defect is undone, so its changes include a lasting rearrangement."], "atoms": [{"line": "O 1s of atom 127", "is": "the most changed O within 4 Å", "neighbours_(and_how_many_O_each_metal_has)": "Ga at 1.85 Å (4 O), Zn at 1.87 Å (3 O), Zn at 1.95 Å (4 O)", "from_the_defect_Å": 3.82, "in_the_perfect_film": "Ga at 1.84 Å (4 O), Zn at 1.93 Å (4 O), Zn at 1.97 Å (4 O)", "moved_from_there_Å": 0.22, "initial-state_shift_in_r²SCAN_eV": 0.53, "of_which_the_change_from_the_perfect_film_eV": 0.29, "shift_with_the_hole_eV": {"r²SCAN": 0.66, "LAK": 0.67, "HSE06": 0.68}}, {"line": "In 3d of atom 4", "is": "the nearest metal to an H on metal", "neighbours": "O at 2.05, 2.07, 2.21 and 2.25 Å; H at 1.84 Å; nearest metal In at 3.08 Å", "from_the_defect_Å": 1.84, "in_the_perfect_film": "O at 2.03, 2.05, 2.08, 2.20 and 2.24 Å; nearest metal In at 3.07 Å", "moved_from_there_Å": 0.07, "initial-state_shift_in_r²SCAN_eV": 0.64, "of_which_the_change_from_the_perfect_film_eV": 0.78, "shift_with_the_hole_eV": {"r²SCAN": 0.5, "LAK": 0.49, "HSE06": 0.53}}], "other_atoms_within_4_Å": {"columns": "the atom (and its neighbours), its distance from the defect in Å, its initial-state shift in r²SCAN, and the change in that from the perfect film, in eV", "rows": ["In 6 (4 O and 1 H, was 5 O) 2.00 0.34 0.57", "Zn 62 (3 O, was 4 O) 2.61 0.49 0.91", "O 166 (InGaZn, was In2GaZn) 2.64 0.12 -0.04", "O 142 (In3Ga) 2.65 0.25 0.13", "O 103 (InGaZn) 3.07 -0.24 0.25", "O 105 (In2GaZn) 3.13 -0.20 -0.14", "O 77 (In3Zn) 3.14 0.53 0.13", "O 120 (InGa2) 3.23 0.00 -0.13", "O 87 (In2Ga) 3.27 0.09 0.02", "O 157 (In2Ga) 3.29 -0.32 0.17", "Ga 47 (4 O) 3.40 -0.25 0.01", "O 84 (In2Ga) 3.54 -0.44 0.20", "Ga 37 (4 O) 3.60 -0.24 -0.19", "O 154 (In2Ga) 3.62 0.10 0.11", "O 148 (In2Zn) 3.71 -0.17 0.09", "O 117 (In2Ga) 3.83 -0.47 0.03", "In 18 (6 O) 3.88 0.02 0.08", "In 10 (5 O) 3.88 0.04 -0.04"]}, "initial-state_shifts_in_r²SCAN_of_the_cell's_95_O": {"mean_change_from_the_perfect_film_of_the_13_within_4_Å_eV": 0.09, "greatest_eV": {"here": 1.02, "at_the_same_sites_in_the_perfect_film": 1.0}, "number_over_+0.8_eV": {"here": 3, "at_the_same_sites_in_the_perfect_film": 2}}, "rough_addition_to_the_shifts_beside_the_defect_if_it_were_alone,_with_no_background_or_free_carriers,_as_a_point_charge_in_the_film's_calculated_static_permittivity_eV": 0.2, "mean_seconds_for_one_hole_on_16_vCPUs,_with_the_last_two_starting_from_r²SCAN's_orbitals": {"the start in PBEsol": 372, "r²SCAN": 672, "LAK": 510, "HSE06": 2561}, "run_times": ["r²SCAN ground state, with core levels and field gradients, in VASP, 2 runs (168 atoms): 440 to 708 s each on 16 vCPUs (AMD EPYC).", "single points with a core hole in r²SCAN, then LAK, then HSE06, in VASP, 2 runs (168 atoms): 3,323 to 4,913 s each on 16 vCPUs (Intel Xeon).", "LAK ground state, with core levels and field gradients, in VASP (168 atoms): 619 s on 16 vCPUs (Intel Xeon).", "HSE06 ground state, with core levels and field gradients, in VASP (168 atoms): 3,113 s on 16 vCPUs (AMD EPYC)."]}